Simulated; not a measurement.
{"formula": "Ag2MgSiS4", "space_group": "I-42m", "property": "lattice thermal conductivity", "of": {"temperature_K": 600}, "method": {"name": "the phonons' Boltzmann equation with three-phonon, four-phonon and isotope scattering, and wave-like tunnelling between branches, on forces from r²SCAN", "program": "The DFT code, phono3py 4.13 and FourPhonon 1.3, with our own scripts for the force constants", "known_error": "In our tests near 300 K, some in PBEsol, crystals that were too anharmonic for this method or had imaginary modes came out at 0.3 to 4 times the measured value."}, "notes": ["The crystal is taken as perfectly ordered, and any mixing of its elements on one kind of site, as in a solid solution, would usually lower the conductivity, and greatly if their masses differ widely.", "Wavevectors q are in the reciprocal axes of the conventional cell.", "The remaining notes are on the crystal's structure and ground state.", "r²SCAN puts Cu's and Ag's filled d levels too high, so such a compound's gap is typically 0.6 to 1.1 eV too narrow, and can close."], "caution": "Some of these results are doubtful; see the notes after them.", "structure": {"cell": {"a": 5.467, "c": 11.603}, "sites": [["Ag", "4d", 0, 0.5, 0.25], ["Mg", "2a", 0, 0, 0], ["Si", "2b", 0, 0, 0.5], ["S", "8i", 0.2238, 0.2238, 0.3916]], "relaxed_in": "r²SCAN", "starting_structure": "a calculated one, made by putting other elements into a structure from the Materials Project or the Crystallography Open Database and relaxing it with the learned potential PET-OMat"}, "values": {"conductivity_W_per_m_K": null}, "ground_state": {"method": "r²SCAN", "program": "dft", "energy_above_hull_meV_per_atom": 29, "magnetic_order": "none"}, "notes_on_the_results": {"notes": ["The conductivity isn't settled, since at 600 K the calculated widths of its phonons are on average 12.2% of their frequencies, and we trust this perturbation theory only up to 8%. Without four-phonon scattering, whose calculated rates are unsure once they are so high, the mean width would be 8.0%. The fitted force constants give no imaginary phonon.", "The solution itself came to 0.71 W/(m K), as a mean over directions. That and the figures below may be far off, and count as no values. In our tests, crystals that were too anharmonic mostly came out at 0.4 to 0.9 times their measured conductivities, but CuI at 4 times. The force constants were fitted to the forces in 140 randomly displaced supercells, with Born charges found by perturbation theory with r²SCAN.", "By direction, the solution came to 0.83 W/(m K) in the plane of a and b, and 0.48 along c.", "The heat capacity is 1.85 MJ/(m³ K). In displacements as large as classical thermal motion's, the cubic forces are 29% of the harmonic ones. The strongest bonds set that figure, which says little of a loosely held atom. Over all the modes, most of which carry little heat, the phonons' widths are on average 12.2% of their frequencies, and would be 8.0% without four-phonon scattering. Four-phonon collisions make 38% of the scattering of those that carry the heat.", "Half of the heat is carried by phonons below 59 cm⁻¹, and nine tenths below 264, in a spectrum that reaches 545 and whose widest gap runs from 399 to 481. Half is carried by free paths of over 1.6 nm, in modes that hold 2.5% of the heat capacity. Half is carried by phonons that are faster than 1.9 km/s, and half by those that live longer than 0.75 ps. These medians follow whichever modes still carry the heat, so more scattering can raise them.", "By frequency, in steps of 50 cm⁻¹ from zero, the shares of the heat are 48, 15, 17, 6, 2, 5 and 4%, with 4% above 350. By branch, counted from the lowest at each wavevector, the first 6 carry 13, 21, 13, 1, 2 and 2%, and the other 18 together 47%.", "These are the 8 modes with the largest shares of the heat on this mesh of 1,210 wavevectors, each with its number of equivalent wavevectors, its frequency, speed and lifetime, and their joint share: branch 2 at q = (1/11, 0, 0), ×4, 14 cm⁻¹, 2.4 km/s, 27 ps, 5.7%; branch 3 at q = (0, 0, 1/5), ×2, 27 cm⁻¹, 4.6 km/s, 7.3 ps, 2.8%; branch 3 at q = (1/11, 0, 0), ×4, 24 cm⁻¹, 3.7 km/s, 5.5 ps, 2.8%; branch 1 at q = (1/11, 0, 1/5), ×8, 14 cm⁻¹, 1.6 km/s, 17 ps, 2.7%; branch 2 at q = (1/11, 0, 1/5), ×8, 20 cm⁻¹, 1.9 km/s, 9.2 ps, 2.2%; branch 3 at q = (1/11, 0, 1/5), ×8, 35 cm⁻¹, 3.6 km/s, 2.6 ps, 2.1%; branch 2 at q = (1/11, 1/11, 0), ×4, 21 cm⁻¹, 2.5 km/s, 9.8 ps, 1.9%; branch 1 at q = (0, 0, 1/5), ×2, 11 cm⁻¹, 1.9 km/s, 30 ps, 1.9%. The modes nearest Γ also stand for the longer waves that the mesh misses, so their shares, and those of the lowest frequencies, depend on the mesh. The four-phonon rates are sampled at random, so the lifetime and share of a mode that is scattered mostly that way can be far off.", "It would be 40% higher without four-phonon scattering, the same with one isotope of each element, and the same by relaxation times. Tunnelling between modes gives 43% of it, or 0.31 W/(m K), which is left out of the shares of the heat above. Our own correction for the longest sound waves, which phono3py's mesh samples poorly, gives 7% of the conductivity. In grains of 100 nm, whose walls scatter every phonon, it is 0.67 W/(m K), or 94% as much. Of the heat in those grains, tunnelling aside, half is carried below 84 cm⁻¹ and nine tenths below 275, and the lowest three branches carry 42%. With the bulk crystal's tunnelling, the conductivity within such a grain is 0.79 W/(m K) along a, 0.79 along b and 0.43 along c. Tunnelling isn't calculated again for the mean values without four-phonon scattering, with one isotope of each element and in grains, but is held at 0.31 W/(m K).", "By the fitted force constants, the lowest optical mode at Γ is 51 cm⁻¹, moving the atoms mostly perpendicular to c, with 73% of its kinetic energy on Ag and 17% on S; and the lowest mode of the waves that double the cell, at q = (1/2, 0, 1/2), is 31 cm⁻¹, moving the atoms mostly perpendicular to c, with 84% of its kinetic energy on Ag and 13% on S. Under 40 cm⁻¹ the fit can be off by tens of cm⁻¹, and can hide a weak instability.", "At 600 K its phonons are strongly damped. Heat then also shifts their frequencies, which is left out, and can change the value by a third or more.", "A separate calculation of its harmonic spectrum, by frozen waves, found no imaginary mode at its own wavevectors."]}, "run_times": {"this_property": ["Drawing of randomly displaced supercells: 1 s on 4 vCPUs (AMD EPYC).", "r²SCAN single point, 78 runs: from 10 s (24 atoms, 9 k-points) to 58 s (40 atoms, 12 k-points) on 4 vCPUs, summing to 30 min.", "r²SCAN single point, 65 runs: from 6 s (32 atoms, 12 k-points) to 25 s (40 atoms, 12 k-points) on 16 vCPUs, summing to 15 min.", "r²SCAN single point (24 atoms, 12 k-points): 3 s on one H100 GPU.", "r²SCAN DFPT permittivity and Born charges with their ground state (8 atoms, 75 k-points, further k-points of its own for the field's response): 29 s on 4 vCPUs (AMD EPYC).", "phono3py and FourPhonon, phonon Boltzmann transport with three-phonon scattering and randomly sampled four-phonon processes, after a fit of force constants to given forces (8 atoms, 1,210 three-phonon q-points): 2.3 min on 16 vCPUs (Intel Xeon).", "Together these used 6.8 vCPU-hours and 3 s of an H100."]}}